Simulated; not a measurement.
{"formula": "NbC", "space_group": "Fm-3m", "property": "vacancy", "of": {"defect": "C vacancy", "charge": 0}, "method": {"name": "r²SCAN supercell, relaxed in a fixed cell", "program": "dft", "known_error": "In 25 pure metals the vacancy's energy was 0.3 eV from the measured one on average and up to 1.1 eV off; no alloy or metallic compound was checked, and of magnetic compounds only two oxides, whose O vacancies were 0.3 and 0.9 eV too high."}, "notes": ["It is in a supercell of 54 atoms that repeats every 9.5 Å."], "caution": "Some of these results are doubtful; see the notes after them.", "values": {"formation_energy_with_its_atom_put_in_its_element_eV": 0.23, "the_same_with_no_atom_moved_eV": 0.73, "element_as": "graphite (space group P6_3/mmc)", "change_of_net_moment_muB": 0.0}, "structure": {"cell": {"a": 4.482}, "sites": [["Nb", "4a", 0, 0, 0], ["C", "4b", 0.5, 0.5, 0.5]], "relaxed_in": "r²SCAN", "starting_structure": "a measured one from the Crystallography Open Database"}, "ground_state": {"method": "r²SCAN", "program": "dft", "energy_above_hull_meV_per_atom": 5, "magnetic_order": "none"}, "notes_on_the_results": {"notes": ["Relaxing moves the nearest atoms: 6 Nb by 0.09 Å outwards on average.", "A learned potential (PET-OMat) gave DFT its first guess, and found no other low minimum by pushing the atoms around this vacancy.", "The crystal lies above a mixture that has elemental C, so C's chemical potential in it may be above the element's, which would raise the energy by as much."]}, "run_times": {"this_property": ["The learned potential PET-OMat, relaxations of a supercell with a vacancy (53 atoms, 1 defect position): 53 s on 16 vCPUs (AMD EPYC).", "r²SCAN relaxation in a fixed cell, 2 runs (3×3×3 k-mesh, 4 steps): 45 s (54 atoms) and 46 s (53 atoms) on 16 vCPUs (AMD EPYC).", "r²SCAN single point, 3 runs (53 atoms): from 13 s (6×6×6 k-mesh) to 32 s (3×3×3 k-mesh, spin-polarised) on 16 vCPUs, summing to 75 s.", "r²SCAN single point, 3 runs: from 2 s (2 atoms, 9×9×9 k-mesh) to 26 s (53 atoms, 3×3×3 k-mesh) on 4 vCPUs (Intel Xeon), summing to 31 s.", "Together these used 60 vCPU-minutes.", "Its runs, timed or not, include those on the perfect crystal, but not any shared ones behind its element's energy."]}}